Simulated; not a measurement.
{"formula": "Sr3Ga3Ge2TaO14", "space_group": "P321", "property": "Seebeck coefficient against doping and temperature", "of": {"carriers": "electrons"}, "method": {"name": "Boltzmann equation at a constant relaxation time, on HSE06's bands with spin–orbit coupling, as our own script fitted them to its levels and r²SCAN's", "program": "The DFT code and BoltzTraP2 26.3.1"}, "notes": ["BoltzTraP2 interpolated the bands from 60 k-points that symmetry leaves distinct, and misses further points near the edges by about 3 meV.", "Each mass is that of one parabolic band with as many electrons and the same conductivity or Seebeck coefficient.", "The values without an axis are for grains of all orientations side by side.", "While one sign of carrier conducts, the coefficient depends on how the relaxation time changes with energy, and not on its length. The second set of values has scattering in proportion to the density of states, which in doped crystals missed measurements by more, nearly always falling short, and sometimes had the wrong sign.", "The highest power factor is sought among the dopings of 10¹⁷ to 10²¹ per cm³ that give the coefficient the carriers' own sign, and leave the Fermi level within 0.5 eV of the gap.", "Doping only moves the Fermi level in the static crystal's bands, which is crude at 10²¹ per cm³. Phonon drag and polarons are left out, and whether the crystal can be so doped or so heated isn't calculated.", "The remaining notes are on the crystal's structure and ground state.", "In a wide-gap oxide of Ti, V, Nb, Ta, Mo or W, the gap in r²SCAN is typically 0 to 15% below the measured edge of absorption, by our tests."], "caution": "Some of these results are doubtful; see the notes after them.", "structure": {"cell": {"a": 8.395, "c": 5.118}, "sites": [["Sr", "3e", 0.4248, 0, 0], ["Ga", "3f", 0.7516, 0, 0.5], ["Ge", "2d", "1/3", "2/3", 0.4688], ["Ta", "1a", 0, 0, 0], ["O", "2d", "1/3", "2/3", 0.8038], ["O", "6g", 0.0905, 0.2183, 0.7674], ["O", "6g", 0.1589, 0.6951, 0.3204]], "relaxed_in": "r²SCAN", "starting_structure": "a calculated one from the Materials Cloud three-dimensional crystals database, as copied in the data set Massive Atomic Diversity"}, "values": {"net_doping_per_cm3": [1e+18, 1e+19, 1e+20, 1e+21], "seebeck_coefficient_microvolt_per_K": {"300 K": [-393, -203, -64, null], "600 K": [-484, -289, -118, null], "900 K": [-539, -342, -160, null]}, "seebeck_coefficient_with_scattering_by_density_of_states_microvolt_per_K": {"300 K": [-341, -158, -36, null], "600 K": [-430, -237, -73, null], "900 K": [-480, -284, -105, null]}, "seebeck_coefficient_by_axis_microvolt_per_K": {"a": {"300 K": [-391, -202, -62, null], "600 K": [-480, -285, -113, null], "900 K": [-531, -334, -150, null]}, "c": {"300 K": [-394, -205, -66, null], "600 K": [-488, -293, -124, null], "900 K": [-548, -351, -172, null]}}, "conductivity_over_relaxation_time_1e18_per_ohm_m_s": {"300 K": [0.061, 0.6, 5.5, null], "600 K": [0.058, 0.57, 5.3, null], "900 K": [0.054, 0.53, 5.0, null]}, "conductivity_over_relaxation_time_by_axis_1e18_per_ohm_m_s": {"a": {"300 K": [0.052, 0.51, 4.6, null], "600 K": [0.048, 0.48, 4.3, null], "900 K": [0.044, 0.43, 3.9, null]}, "c": {"300 K": [0.08, 0.79, 7.5, null], "600 K": [0.077, 0.76, 7.3, null], "900 K": [0.074, 0.73, 7.0, null]}}, "fermi_level_above_the_conduction_band_bottom_eV": {"300 K": [-0.05, 0.02, 0.16, null], "600 K": [-0.16, -0.04, 0.14, null], "900 K": [-0.29, -0.11, 0.11, null]}, "conductivity_mass_in_electron_masses": {"300 K": [0.46, 0.47, 0.51, null], "600 K": [0.49, 0.49, 0.53, null], "900 K": [0.53, 0.53, 0.57, null]}, "seebeck_mass_in_electron_masses": {"300 K": [0.46, 0.46, 0.47, null], "600 K": [0.46, 0.47, 0.48, null], "900 K": [0.47, 0.47, 0.48, null]}, "highest_power_factor_over_relaxation_time_1e10_W_per_m_K2_s": {"300 K": 2.8, "600 K": 7.5, "900 K": 13}, "doping_at_that_power_factor_per_cm3": {"300 K": 3e+19, "600 K": 7e+19, "900 K": 1e+20}, "seebeck_coefficient_at_that_power_factor_microvolt_per_K": {"300 K": -137, "600 K": -137, "900 K": -147}, "gap_of_these_bands_eV": 5.36}, "ground_state": {"method": "r²SCAN", "program": "dft", "energy_above_hull_meV_per_atom": 0, "magnetic_order": "none"}, "notes_on_the_results": {"notes": ["The bands are r²SCAN's, corrected by a fit to HSE06's own levels at 36 k-points. Near the edges the fit misses a point that is left out of it by about 2 meV, on average.", "The bands have a gap of 5.36 eV, against a gap of 4.27 eV in r²SCAN with spin–orbit coupling.", "Within 0.3 eV of their bottom, the conduction bands have minima at Γ (one valley).", "A null Seebeck coefficient at one doping is where the Fermi level would lie over 0.5 eV beyond the gap, which wasn't calculated."], "on_the_method": {"known_error": "In our only tests with gaps over 1 eV in r²SCAN, on three oxides and TiCoSb, whose gaps reach 2.2 eV, it fell short of all 14 measured coefficients, typically by a third."}}, "run_times": {"this_property": ["r²SCAN+SOC single point with band energies, 4 runs (23 atoms, 36 k-points): from 30 s (bands at 6 k-points) to 81 s (bands at 57 k-points) on 16 vCPUs (AMD EPYC), summing to 3.6 min.", "Gaussian-process model of a hybrid's correction to the bands, 3 runs: 1 to 3 s each on 4 vCPUs, summing to 6 s.", "HSE06+SOC single point with band energies, 4 runs (23 atoms, 16 k-points, light settings): from 3.0 min (bands at 6 k-points) to 4.4 min (bands at 9 k-points) on 32 vCPUs (AMD EPYC), summing to 15 min.", "BoltzTraP2, band interpolation and Boltzmann transport (23 atoms, 38 bands, 60 irreducible k-points): 9 s on 4 vCPUs (Intel Xeon).", "BoltzTraP2, band interpolation and search for valleys (23 atoms, 38 bands, 60 irreducible k-points): 2 s on 4 vCPUs (Intel Xeon).", "Together these used 8.9 vCPU-hours."]}}